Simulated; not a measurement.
{"formula": "CaUO4", "space_group": "R-3m", "property": "lattice thermal conductivity", "of": {"temperature_K": 600}, "method": {"name": "the phonons' Boltzmann equation with three-phonon, four-phonon and isotope scattering, and wave-like tunnelling between branches, on forces from r²SCAN", "program": "The DFT code, phono3py 4.13 and FourPhonon 1.3, with our own scripts for the force constants", "known_error": "In our test of r²SCAN near 300 K on 7 crystals with such strongly damped phonons, it was typically a factor of 1.4 from the measured value, and mostly too low."}, "notes": ["The crystal is taken as perfectly ordered, and any mixing of its elements on one kind of site, as in a solid solution, would usually lower the conductivity, and greatly if their masses differ widely.", "The conductivity is a mean over directions, for the perfect lattice as it is at 0 K, whether or not that survives to this temperature.", "The force constants were fitted to the forces in 124 randomly displaced supercells, with Born charges found by perturbation theory with r²SCAN.", "The strongest bonds set the cubic forces' share, which says little of a loosely held atom.", "The carriers' medians are weighted by the heat that each mode carries, and that of the free path needn't be the product of the other two. These medians follow whichever modes still carry the heat, so more scattering can raise them.", "Branches are counted from the lowest at each wavevector.", "The phonons' mesh has 2,025 wavevectors, and a listed mode's share of the heat is that of all its equivalent wavevectors together. The modes nearest Γ also stand for the longer waves that the mesh misses, so their shares, and those of the lowest frequencies, depend on the mesh.", "Tunnelling between branches is in the conductivity, and is left out of the shares of the heat and of the medians.", "The grains' walls are taken to scatter every phonon. The values by axis within one grain have the bulk crystal's tunnelling.", "Wavevectors q are in the reciprocal axes of the conventional cell.", "The vibrations are calculated without spin–orbit coupling, which can shift them with such heavy atoms.", "The remaining notes are on the crystal's structure and ground state.", "Where empty 5f levels set the gap, that in r²SCAN can be far narrower than a hybrid functional's, and we haven't tested it against measurement.", "With spin–orbit coupling a gap in r²SCAN is usually too narrow, so it needn't be nearer the real one than the gap without."], "caution": "Some of these results are doubtful; see the notes after them.", "structure": {"cell": {"a": 3.874, "c": 17.617}, "sites": [["Ca", "3a", 0, 0, 0], ["U", "3b", 0, 0, 0.5], ["O", "6c", 0, 0, 0.137], ["O", "6c", 0, 0, 0.3884]], "relaxed_in": "r²SCAN", "starting_structure": "a calculated one from the Materials Project"}, "values": {"conductivity_W_per_m_K": 5.2, "conductivity_by_axis_W_per_m_K": {"a": 5.6, "b": 5.6, "c": 4.5}, "isotopically_pure_conductivity_W_per_m_K": 5.2, "conductivity_in_100_nm_grains_W_per_m_K": 4.3, "conductivity_by_axis_within_one_100_nm_grain_W_per_m_K": {"a": 4.7, "b": 4.7, "c": 3.6}, "frequency_below_which_heat_is_carried_in_100_nm_grains_cm-1": {"50%": 107, "90%": 461}, "percent_of_heat_by_the_lowest_three_branches_in_100_nm_grains": 67, "lattice_thermal_diffusivity_mm2_per_s": 1.7, "isochoric_heat_capacity_MJ_per_m3_K": 3.05, "heat_carriers": {"median_free_path_nm": 8.1, "median_speed_km_per_s": 3.0, "median_lifetime_ps": 3.1, "percent_of_heat_capacity_that_carries_half_the_heat": 2.7}, "frequency_below_which_heat_is_carried_cm-1": {"50%": 93, "90%": 399}, "percent_of_heat_by_frequency_cm-1": {"0 to 100": 55, "100 to 200": 20, "200 to 300": 8, "300 to 400": 7, "400 to 500": 3, "500 to 600": 2, "over 600": 5}, "percent_of_heat_by_branch": {"1": 21, "2": 26, "3": 25, "4": 2, "5": 2, "6": 1, "7 to 18": 23}, "modes_that_carry_the_most_heat": [{"branch": 3, "at": "q = (1/15, 0, 0)", "equivalent_wavevectors": 6, "frequency_cm-1": 38, "speed_km_per_s": 5.8, "lifetime_ps": 24, "percent_of_heat": 5.0}, {"branch": 1, "at": "q = (1/15, 0, 0)", "equivalent_wavevectors": 6, "frequency_cm-1": 18, "speed_km_per_s": 3.0, "lifetime_ps": 56, "percent_of_heat": 3.0}, {"branch": 2, "at": "q = (0, 1/15, 1/3)", "equivalent_wavevectors": 6, "frequency_cm-1": 32, "speed_km_per_s": 3.4, "lifetime_ps": 33, "percent_of_heat": 2.0}, {"branch": 3, "at": "q = (1/15, 0, 1/3)", "equivalent_wavevectors": 6, "frequency_cm-1": 55, "speed_km_per_s": 5.7, "lifetime_ps": 11, "percent_of_heat": 1.9}, {"branch": 3, "at": "q = (0, 0, 1/3)", "equivalent_wavevectors": 2, "frequency_cm-1": 35, "speed_km_per_s": 5.4, "lifetime_ps": 28, "percent_of_heat": 1.8}, {"branch": 2, "at": "q = (1/15, 0, 0)", "equivalent_wavevectors": 6, "frequency_cm-1": 22, "speed_km_per_s": 3.5, "lifetime_ps": 22, "percent_of_heat": 1.7}, {"branch": 2, "at": "q = (1/15, 1/15, 1/3)", "equivalent_wavevectors": 12, "frequency_cm-1": 42, "speed_km_per_s": 3.4, "lifetime_ps": 12, "percent_of_heat": 1.3}, {"branch": 1, "at": "q = (0, 1/15, 1/3)", "equivalent_wavevectors": 6, "frequency_cm-1": 28, "speed_km_per_s": 3.2, "lifetime_ps": 22, "percent_of_heat": 1.2}], "heat_capacity_weighted_anharmonic_linewidth_percent_of_frequency": 4.1, "cubic_forces_at_classical_thermal_displacements_percent_of_harmonic": 18, "four_phonon_percent_of_heat_carrying_phonons_scattering": 8, "tunnelling_percent_of_conductivity": 11}, "ground_state": {"method": "r²SCAN", "program": "dft", "energy_above_hull_meV_per_atom": 0, "magnetic_order": "none"}, "notes_on_the_results": {"notes": ["The conductivity would be 9% higher without four-phonon scattering, and unchanged in the relaxation-time approximation.", "Our own correction for the longest sound waves, which phono3py's mesh samples poorly, gives 8% of the conductivity.", "Tunnelling isn't calculated again for the mean values without four-phonon scattering, with one isotope of each element and in grains, but is held at 0.55 W/(m K).", "By the fitted force constants, the lowest optical mode at Γ is 161 cm⁻¹, moving the atoms mostly perpendicular to c, with 73% of its kinetic energy on Ca and 21% on U; and the lowest mode of the waves that double the cell, at q = (0, 0, 3/2), is 70 cm⁻¹, moving the atoms mostly perpendicular to c, with 89% of its kinetic energy on U and 11% on O.", "At 600 K its phonons are strongly damped. Heat then also shifts their frequencies, which is left out, and can change the value by a third or more.", "A separate calculation of its harmonic spectrum, by frozen waves, found no imaginary mode at its own wavevectors."]}, "run_times": {"this_property": ["Drawing of randomly displaced supercells: 1 s on 4 vCPUs (Intel Xeon).", "r²SCAN single point, 128 runs: from 10 s (18 atoms, 2×2×2 k-mesh) to 57 s (30 atoms, 16 k-points) on 4 vCPUs (AMD EPYC), summing to 58 min.", "r²SCAN DFPT permittivity and Born charges with their ground state (6 atoms, 196 k-points, 256-point k-mesh for the field's response in a reduced basis, 576-point k-mesh for the sum of the electric susceptibility): 2.2 min on 4 vCPUs (AMD EPYC).", "phono3py and FourPhonon, phonon Boltzmann transport with three-phonon scattering and randomly sampled four-phonon processes, after a fit of force constants to given forces (6 atoms, 2,025 three-phonon q-points): 3.0 min on 16 vCPUs (AMD EPYC).", "Together these used 4.8 vCPU-hours."]}}